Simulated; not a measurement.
{"material": "amorphous Tm₂O₃ on GaN", "family": "amorphous insulators on GaN and silicon carbide", "design": {"channel": "GaN", "host": "Tm", "guest": null, "share": 0.5, "nitrogen": 0}, "what": "one periodic stack of amorphous Tm₂O₃ and GaN(0001), with two interfaces", "formula": "Ga120Tm42H18N120O72", "method": "Quenched from the melt with the learned potential PET-MAD, and partly relaxed in r²SCAN (our DFT code) with the channel's inner planes held. The barriers use this stack's line-up, HSE06 edges for the channel, and dielectric-dependent PBE0 edges for the vibrating glass. The channel is two mirrored halves, whose backs are capped with hydrogen and face each other across a gap.", "check_against_measurements": {"summary": "Barriers for holes were compared with 18 photoemission values from three groups, mostly of simple oxides on GaN. A change of insulator within one group's values was 0.63 eV off, against 1.03 eV for predicting no change, but among the metal oxides alone it was hardly better than predicting no change. Barriers for electrons failed the same check (1.6 eV off, no better than no change), and oxynitrides, the interface's own dipole and the other properties are unchecked.", "properties": {"barrier for holes": {"bar": "missed, with an error in a change of 0.63 eV, where 0.5 was allowed and predicting no change gives 1.03", "least_change_taken_as_resolved": "0.65 eV"}}, "failed": {"barrier for electrons": "an error in a change of 1.63 eV, against a bar of 0.50 and 1.60 for predicting no change"}}, "known_limit": "Against 12 measured cases on GaN and SiC, ten of this method's conduction edges were within about 0.8 eV, as often high as low. MgO's was about 3 eV too low, and that of an oxide of Al and Ti 1.5 eV too high. So a change in the barrier for electrons between insulators was no better than predicting none. Where our DFT code holds a lanthanide's 4f shell in the core, it uses pslibrary's PAW files with an added f projector. That projector was set by agreement with VASP, so a repeat in VASP isn't wholly independent.", "caveats": ["The learned potential treated Tm as Lu. DFT has Tm with its 4f shell in the core, so the edges leave out any 4f levels.", "By our own rule, a cell is partly crystallised if its cations' strongest Bragg peak is over half a perfect crystal's. Glassy ones have 0.15 to 0.4 of it, and some lie between.", "The hybrid's gaps of these glasses can miss those of real films by about 2 eV either way. Silica's is 9.9 eV against a measured 8.9 (Afanas'ev and Stesmans, 2000), and MgO's barriers on GaN are 2.3 eV for holes and 0.1 for electrons, against a measured 1.2 and 2.8 (Supardan and colleagues, 2019)."], "quench_ps": 13.8, "partly_crystallised": false, "strongest_bragg_peak_of_the_cations": 0.224, "barriers_ev": {"electrons": 1.734, "holes": 0.771}, "r2scan_gap_at_one_k_point_ev": 1.362, "largest_force_left_ev_angstrom": 0.301, "structure_from_learned_potential": {"lattice_angstrom": [[9.567, 5.524, 0.0], [-9.567, 5.524, 0.0], [0.0, 0.0, 47.725]], "sites_fractional": [["Ga", 0.0042, 0.4997, 0.59], ["Ga", 0.1704, 0.8369, 0.5903], ["Ga", 0.9947, 0.9915, 0.5844], ["Ga", 0.1701, 0.3375, 0.5876], ["Ga", 0.3402, 0.6782, 0.5891], ["Ga", 0.3335, 0.1716, 0.5906], ["Ga", 0.505, 0.5061, 0.5892], ["Ga", 0.6671, 0.8427, 0.585], ["Ga", 0.5015, 0.0058, 0.5881], ["Ga", 0.6682, 0.333, 0.5909], ["Ga", 0.8367, 0.6668, 0.5794], ["Ga", 0.8426, 0.1661, 0.5876], ["N", 0.1681, 0.669, 0.576], ["N", 0.3325, 0.0051, 0.5754], ["N", 0.166, 0.166, 0.5752], ["N", 0.3387, 0.507, 0.5753], ["N", 0.4995, 0.8401, 0.573], ["N", 0.5029, 0.3365, 0.5761], ["N", 0.6704, 0.6712, 0.5742], ["N", 0.8351, 0.0022, 0.5716], ["N", 0.6736, 0.1706, 0.5756], ["N", 0.8348, 0.4977, 0.5751], ["N", 0.0058, 0.8299, 0.5724], ["N", 0.0048, 0.338, 0.5741], ["Ga", 0.1668, 0.6671, 0.5346], ["Ga", 0.333, 0.0008, 0.5343], ["Ga", 0.1679, 0.1675, 0.5338], ["Ga", 0.3339, 0.5014, 0.5341], ["Ga", 0.4987, 0.8341, 0.5329], ["Ga", 0.5003, 0.3331, 0.5346], ["Ga", 0.6649, 0.6668, 0.5325], ["Ga", 0.8334, 0.001, 0.532], ["Ga", 0.6675, 0.1669, 0.5343], ["Ga", 0.8335, 0.4965, 0.5332], ["Ga", 0.0031, 0.8345, 0.5318], ["Ga", 0.0008, 0.334, 0.5335], ["N", 0.0, 0.5, 0.5201], ["N", 0.1667, 0.8333, 0.5201], ["N", 0.0, 0.0, 0.5201], ["N", 0.1667, 0.3333, 0.5201], ["N", 0.3333, 0.6667, 0.5201], ["N", 0.3333, 0.1667, 0.5201], ["N", 0.5, 0.5, 0.5201], ["N", 0.6667, 0.8333, 0.5201], ["N", 0.5, 0.0, 0.5201], ["N", 0.6667, 0.3333, 0.5201], ["N", 0.8333, 0.6667, 0.5201], ["N", 0.8333, 0.1667, 0.5201], ["Ga", 0.0, 0.5, 0.4791], ["Ga", 0.1667, 0.8333, 0.4791], ["Ga", 0.0, 0.0, 0.4791], ["Ga", 0.1667, 0.3333, 0.4791], ["Ga", 0.3333, 0.6667, 0.4791], ["Ga", 0.3333, 0.1667, 0.4791], ["Ga", 0.5, 0.5, 0.4791], ["Ga", 0.6667, 0.8333, 0.4791], ["Ga", 0.5, 0.0, 0.4791], ["Ga", 0.6667, 0.3333, 0.4791], ["Ga", 0.8333, 0.6667, 0.4791], ["Ga", 0.8333, 0.1667, 0.4791], ["N", 0.1667, 0.6667, 0.4656], ["N", 0.3333, 1.0, 0.4656], ["N", 0.1667, 0.1667, 0.4656], ["N", 0.3333, 0.5, 0.4656], ["N", 0.5, 0.8333, 0.4656], ["N", 0.5, 0.3333, 0.4656], ["N", 0.6667, 0.6667, 0.4656], ["N", 0.8333, 1.0, 0.4656], ["N", 0.6667, 0.1667, 0.4656], ["N", 0.8333, 0.5, 0.4656], ["N", 0.0, 0.8333, 0.4656], ["N", 1.0, 0.3333, 0.4656], ["Ga", 0.1667, 0.6667, 0.4246], ["Ga", 0.3333, 1.0, 0.4246], ["Ga", 0.1667, 0.1667, 0.4246], ["Ga", 0.3333, 0.5, 0.4246], ["Ga", 0.5, 0.8333, 0.4246], ["Ga", 0.5, 0.3333, 0.4246], ["Ga", 0.6667, 0.6667, 0.4246], ["Ga", 0.8333, 1.0, 0.4246], ["Ga", 0.6667, 0.1667, 0.4246], ["Ga", 0.8333, 0.5, 0.4246], ["Ga", 0.0, 0.8333, 0.4246], ["Ga", 1.0, 0.3333, 0.4246], ["N", 0.0, 0.5, 0.4112], ["N", 0.1667, 0.8333, 0.4112], ["N", 0.0, 0.0, 0.4112], ["N", 0.1667, 0.3333, 0.4112], ["N", 0.3333, 0.6667, 0.4112], ["N", 0.3333, 0.1667, 0.4112], ["N", 0.5, 0.5, 0.4112], ["N", 0.6667, 0.8333, 0.4112], ["N", 0.5, 0.0, 0.4112], ["N", 0.6667, 0.3333, 0.4112], ["N", 0.8333, 0.6667, 0.4112], ["N", 0.8333, 0.1667, 0.4112], ["Ga", 0.0, 0.5, 0.3702], ["Ga", 0.1667, 0.8333, 0.3702], ["Ga", 0.0, 0.0, 0.3702], ["Ga", 0.1667, 0.3333, 0.3702], ["Ga", 0.3333, 0.6667, 0.3702], ["Ga", 0.3333, 0.1667, 0.3702], ["Ga", 0.5, 0.5, 0.3702], ["Ga", 0.6667, 0.8333, 0.3702], ["Ga", 0.5, 0.0, 0.3702], ["Ga", 0.6667, 0.3333, 0.3702], ["Ga", 0.8333, 0.6667, 0.3702], ["Ga", 0.8333, 0.1667, 0.3702], ["N", 0.1667, 0.6667, 0.3568], ["N", 0.3333, 1.0, 0.3568], ["N", 0.1667, 0.1667, 0.3568], ["N", 0.3333, 0.5, 0.3568], ["N", 0.5, 0.8333, 0.3568], ["N", 0.5, 0.3333, 0.3568], ["N", 0.6667, 0.6667, 0.3568], ["N", 0.8333, 1.0, 0.3568], ["N", 0.6667, 0.1667, 0.3568], ["N", 0.8333, 0.5, 0.3568], ["N", 0.0, 0.8333, 0.3568], ["N", 1.0, 0.3333, 0.3568], ["H", 0.3333, 1.0, 0.3354], ["H", 0.1667, 0.1667, 0.3354], ["H", 0.3333, 0.5, 0.3354], ["H", 0.5, 0.8333, 0.3354], ["H", 0.6667, 0.6667, 0.3354], ["H", 0.6667, 0.1667, 0.3354], ["H", 0.8333, 0.5, 0.3354], ["H", 0.0, 0.8333, 0.3354], ["H", 1.0, 0.3333, 0.3354], ["Ga", 0.0018, 0.5018, 0.008], ["Ga", 0.1697, 0.8368, 0.0019], ["Ga", 0.9993, 0.9998, 0.0003], ["Ga", 0.1699, 0.3375, 0.9973], ["Ga", 0.3376, 0.6648, 0.0015], ["Ga", 0.3349, 0.1661, 0.0019], ["Ga", 0.5009, 0.5009, 0.0012], ["Ga", 0.673, 0.8375, 0.0013], ["Ga", 0.4974, 0.993, 0.9977], ["Ga", 0.6556, 0.3243, 0.9995], ["Ga", 0.8316, 0.6574, 0.9993], ["Ga", 0.833, 0.1759, 0.0001], ["N", 0.1694, 0.6682, 0.0142], ["N", 0.3365, 0.0003, 0.0144], ["N", 0.1654, 0.1681, 0.0125], ["N", 0.3318, 0.4963, 0.0141], ["N", 0.5031, 0.8328, 0.0139], ["N", 0.499, 0.3343, 0.0146], ["N", 0.6716, 0.6679, 0.0136], ["N", 0.8378, 0.0087, 0.0133], ["N", 0.6606, 0.1617, 0.0131], ["N", 0.8284, 0.4905, 0.014], ["N", 0.997, 0.8309, 0.013], ["N", 0.0054, 0.336, 0.0137], ["Ga", 0.169, 0.6686, 0.0557], ["Ga", 0.3351, 0.0007, 0.0547], ["Ga", 0.1666, 0.1672, 0.054], ["Ga", 0.3328, 0.4987, 0.0546], ["Ga", 0.5009, 0.8344, 0.0545], ["Ga", 0.5001, 0.3337, 0.0549], ["Ga", 0.6673, 0.667, 0.0544], ["Ga", 0.8341, 0.0012, 0.0544], ["Ga", 0.6651, 0.1655, 0.054], ["Ga", 0.8306, 0.4986, 0.0554], ["Ga", 0.9992, 0.8331, 0.0543], ["Ga", 0.0011, 0.3315, 0.0552], ["N", 0.0, 0.5, 0.0678], ["N", 0.1667, 0.8333, 0.0678], ["N", 0.0, 0.0, 0.0678], ["N", 0.1667, 0.3333, 0.0678], ["N", 0.3333, 0.6667, 0.0678], ["N", 0.3333, 0.1667, 0.0678], ["N", 0.5, 0.5, 0.0678], ["N", 0.6667, 0.8333, 0.0678], ["N", 0.5, 0.0, 0.0678], ["N", 0.6667, 0.3333, 0.0678], ["N", 0.8333, 0.6667, 0.0678], ["N", 0.8333, 0.1667, 0.0678], ["Ga", 0.0, 0.5, 0.1088], ["Ga", 0.1667, 0.8333, 0.1088], ["Ga", 0.0, 0.0, 0.1088], ["Ga", 0.1667, 0.3333, 0.1088], ["Ga", 0.3333, 0.6667, 0.1088], ["Ga", 0.3333, 0.1667, 0.1088], ["Ga", 0.5, 0.5, 0.1088], ["Ga", 0.6667, 0.8333, 0.1088], ["Ga", 0.5, 0.0, 0.1088], ["Ga", 0.6667, 0.3333, 0.1088], ["Ga", 0.8333, 0.6667, 0.1088], ["Ga", 0.8333, 0.1667, 0.1088], ["N", 0.1667, 0.6667, 0.1223], ["N", 0.3333, 1.0, 0.1223], ["N", 0.1667, 0.1667, 0.1223], ["N", 0.3333, 0.5, 0.1223], ["N", 0.5, 0.8333, 0.1223], ["N", 0.5, 0.3333, 0.1223], ["N", 0.6667, 0.6667, 0.1223], ["N", 0.8333, 1.0, 0.1223], ["N", 0.6667, 0.1667, 0.1223], ["N", 0.8333, 0.5, 0.1223], ["N", 0.0, 0.8333, 0.1223], ["N", 1.0, 0.3333, 0.1223], ["Ga", 0.1667, 0.6667, 0.1633], ["Ga", 0.3333, 1.0, 0.1633], ["Ga", 0.1667, 0.1667, 0.1633], ["Ga", 0.3333, 0.5, 0.1633], ["Ga", 0.5, 0.8333, 0.1633], ["Ga", 0.5, 0.3333, 0.1633], ["Ga", 0.6667, 0.6667, 0.1633], ["Ga", 0.8333, 1.0, 0.1633], ["Ga", 0.6667, 0.1667, 0.1633], ["Ga", 0.8333, 0.5, 0.1633], ["Ga", 0.0, 0.8333, 0.1633], ["Ga", 1.0, 0.3333, 0.1633], ["N", 0.0, 0.5, 0.1767], ["N", 0.1667, 0.8333, 0.1767], ["N", 0.0, 0.0, 0.1767], ["N", 0.1667, 0.3333, 0.1767], ["N", 0.3333, 0.6667, 0.1767], ["N", 0.3333, 0.1667, 0.1767], ["N", 0.5, 0.5, 0.1767], ["N", 0.6667, 0.8333, 0.1767], ["N", 0.5, 0.0, 0.1767], ["N", 0.6667, 0.3333, 0.1767], ["N", 0.8333, 0.6667, 0.1767], ["N", 0.8333, 0.1667, 0.1767], ["Ga", 0.0, 0.5, 0.2177], ["Ga", 0.1667, 0.8333, 0.2177], ["Ga", 0.0, 0.0, 0.2177], ["Ga", 0.1667, 0.3333, 0.2177], ["Ga", 0.3333, 0.6667, 0.2177], ["Ga", 0.3333, 0.1667, 0.2177], ["Ga", 0.5, 0.5, 0.2177], ["Ga", 0.6667, 0.8333, 0.2177], ["Ga", 0.5, 0.0, 0.2177], ["Ga", 0.6667, 0.3333, 0.2177], ["Ga", 0.8333, 0.6667, 0.2177], ["Ga", 0.8333, 0.1667, 0.2177], ["N", 0.1667, 0.6667, 0.2311], ["N", 0.3333, 1.0, 0.2311], ["N", 0.1667, 0.1667, 0.2311], ["N", 0.3333, 0.5, 0.2311], ["N", 0.5, 0.8333, 0.2311], ["N", 0.5, 0.3333, 0.2311], ["N", 0.6667, 0.6667, 0.2311], ["N", 0.8333, 1.0, 0.2311], ["N", 0.6667, 0.1667, 0.2311], ["N", 0.8333, 0.5, 0.2311], ["N", 0.0, 0.8333, 0.2311], ["N", 1.0, 0.3333, 0.2311], ["H", 0.3333, 1.0, 0.2525], ["H", 0.1667, 0.1667, 0.2525], ["H", 0.3333, 0.5, 0.2525], ["H", 0.5, 0.8333, 0.2525], ["H", 0.6667, 0.6667, 0.2525], ["H", 0.6667, 0.1667, 0.2525], ["H", 0.8333, 0.5, 0.2525], ["H", 0.0, 0.8333, 0.2525], ["H", 1.0, 0.3333, 0.2525], ["O", 0.3458, 0.6577, 0.9637], ["O", 0.7706, 0.0026, 0.7889], ["Tm", 0.122, 0.4234, 0.8347], ["Tm", 0.779, 0.7853, 0.6447], ["O", 0.3542, 0.2268, 0.9107], ["O", 0.4297, 0.791, 0.8538], ["Tm", 0.7942, 0.1749, 0.8134], ["Tm", 0.2562, 0.7241, 0.7081], ["Tm", 0.0859, 0.3849, 0.9156], ["Tm", 0.8301, 0.2934, 0.6498], ["Tm", 0.1786, 0.1726, 0.939], ["O", 0.5181, 0.1058, 0.8958], ["Tm", 0.5865, 0.9521, 0.7659], ["O", 0.3366, 0.1848, 0.6301], ["O", 0.844, 0.2177, 0.9625], ["O", 0.5083, 0.5173, 0.9633], ["O", 0.6362, 0.321, 0.961], ["O", 0.4763, 0.967, 0.9595], ["O", 0.3389, 0.1695, 0.9635], ["O", 0.1644, 0.3331, 0.9578], ["O", 0.8912, 0.7679, 0.9033], ["Tm", 0.8329, 0.0464, 0.9401], ["O", 0.0018, 0.1972, 0.8342], ["O", 0.1387, 0.6233, 0.8209], ["Tm", 0.0422, 0.1311, 0.6435], ["Tm", 0.9248, 0.3814, 0.7394], ["Tm", 0.9317, 0.0659, 0.7589], ["O", 0.9984, 0.9955, 0.9597], ["O", 0.7351, 0.0798, 0.7325], ["O", 0.1255, 0.5754, 0.7428], ["O", 0.4843, 0.1925, 0.6805], ["O", 0.1841, 0.3368, 0.6262], ["O", 0.1784, 0.841, 0.9639], ["Tm", 0.5102, 0.4256, 0.8239], ["Tm", 0.2532, 0.7365, 0.9368], ["Tm", 0.1896, 0.3725, 0.7051], ["O", 0.0783, 0.7392, 0.6963], ["O", 0.9896, 0.4867, 0.6287], ["O", 0.2025, 0.4615, 0.8774], ["Tm", 0.8206, 0.0144, 0.6963], ["Tm", 0.3857, 0.1677, 0.8691], ["Tm", 0.6468, 0.1874, 0.7042], ["O", 0.8908, 0.9217, 0.7288], ["O", 0.6977, 0.8574, 0.9629], ["O", 0.5188, 0.525, 0.6278], ["O", 0.7179, 0.0964, 0.8566], ["O", 0.7086, 0.4825, 0.806], ["O", 0.5703, 0.5995, 0.8508], ["Tm", 0.7353, 0.2919, 0.8751], ["Tm", 0.2987, 0.6143, 0.7671], ["O", 0.1647, 0.841, 0.6292], ["O", 0.663, 0.8562, 0.6222], ["Tm", 0.6334, 0.3137, 0.7773], ["O", 0.7046, 0.3259, 0.7381], ["O", 0.3877, 0.8895, 0.6813], ["O", 0.5436, 0.5723, 0.9076], ["O", 0.8569, 0.35, 0.6932], ["Tm", 0.5554, 0.9438, 0.8834], ["Tm", 0.53, 0.6974, 0.9407], ["O", 0.7283, 0.9487, 0.9031], ["Tm", 0.2651, 0.3118, 0.7705], ["O", 0.6358, 0.7903, 0.6797], ["O", 0.896, 0.3726, 0.8434], ["O", 0.8434, 0.6472, 0.6601], ["Tm", 0.3301, 0.5185, 0.6464], ["Tm", 0.7265, 0.6015, 0.8789], ["Tm", 0.0583, 0.833, 0.8729], ["O", 0.3962, 0.437, 0.6817], ["O", 0.2481, 0.9694, 0.845], ["O", 0.0626, 0.5488, 0.9339], ["O", 0.6752, 0.3354, 0.6297], ["Tm", 0.1283, 0.0966, 0.826], ["Tm", 0.514, 0.3546, 0.6532], ["Tm", 0.5397, 0.8847, 0.6524], ["O", 0.3608, 0.7008, 0.6274], ["O", 0.9908, 0.9649, 0.8578], ["O", 0.8876, 0.1698, 0.6249], ["Tm", 0.5346, 0.3989, 0.9323], ["O", 0.4902, 0.0137, 0.6262], ["O", 0.3449, 0.4721, 0.7397], ["O", 0.1973, 0.8937, 0.9119], ["O", 0.3062, 0.2658, 0.8431], ["O", 0.5972, 0.1173, 0.7927], ["O", 0.2644, 0.4531, 0.8001], ["O", 0.0251, 0.2031, 0.6831], ["O", 0.3969, 0.8107, 0.788], ["Tm", 0.8365, 0.4131, 0.9405], ["O", 0.1088, 0.1042, 0.7829], ["O", 0.6998, 0.0834, 0.6715], ["O", 0.9593, 0.9404, 0.6207], ["O", 0.872, 0.2952, 0.9074], ["O", 0.856, 0.6236, 0.9624], ["Tm", 0.9112, 0.5334, 0.8178], ["O", 0.4203, 0.7517, 0.9097], ["Tm", 0.3911, 0.0561, 0.934], ["Tm", 0.9924, 0.8079, 0.9413], ["Tm", 0.3112, 0.824, 0.8247], ["O", 0.924, 0.9279, 0.673], ["O", 0.0565, 0.2769, 0.7434], ["Tm", 0.3434, 0.0132, 0.6532], ["Tm", 0.8979, 0.0765, 0.8728], ["O", 0.5799, 0.3339, 0.8564], ["O", 0.4489, 0.7575, 0.7357], ["O", 0.8741, 0.3615, 0.7857], ["O", 0.2282, 0.5559, 0.6833], ["O", 0.0208, 0.1585, 0.9108], ["O", 0.7189, 0.4395, 0.9075], ["Tm", 0.5258, 0.6208, 0.7113], ["Tm", 0.8933, 0.7588, 0.7036], ["O", 0.9082, 0.6442, 0.8546], ["Tm", 0.0359, 0.6643, 0.6541], ["Tm", 0.4204, 0.6136, 0.8751], ["O", 0.6998, 0.6141, 0.7191], ["O", 0.44, 0.3091, 0.7849]]}, "structure_after_r2scan": {"lattice_angstrom": [[9.567, 5.524, 0.0], [-9.567, 5.524, 0.0], [0.0, 0.0, 47.725]], "sites_fractional": [["Ga", 0.9997, 0.496, 0.5895], ["Ga", 0.1679, 0.8325, 0.5896], ["Ga", 0.9901, 0.9861, 0.5854], ["Ga", 0.1709, 0.3403, 0.5875], ["Ga", 0.3373, 0.6762, 0.5882], ["Ga", 0.327, 0.1656, 0.5905], ["Ga", 0.5031, 0.5036, 0.5887], ["Ga", 0.6657, 0.8427, 0.5848], ["Ga", 0.4976, 0.0031, 0.5892], ["Ga", 0.6641, 0.3309, 0.5915], ["Ga", 0.8359, 0.6661, 0.58], ["Ga", 0.8423, 0.1653, 0.5878], ["N", 0.1642, 0.665, 0.5753], ["N", 0.3302, 0.0023, 0.5753], ["N", 0.1617, 0.1639, 0.5755], ["N", 0.3394, 0.5074, 0.5745], ["N", 0.4981, 0.8402, 0.5729], ["N", 0.498, 0.3319, 0.5763], ["N", 0.6694, 0.6707, 0.5742], ["N", 0.8347, 0.0016, 0.5717], ["N", 0.671, 0.1685, 0.5764], ["N", 0.8304, 0.4953, 0.5752], ["N", 0.0045, 0.8286, 0.5723], ["N", 0.0037, 0.3366, 0.5738], ["Ga", 0.1662, 0.6664, 0.5344], ["Ga", 0.333, 0.0006, 0.5344], ["Ga", 0.1669, 0.167, 0.5343], ["Ga", 0.334, 0.5014, 0.5339], ["Ga", 0.4986, 0.8344, 0.5331], ["Ga", 0.4995, 0.3323, 0.5348], ["Ga", 0.6651, 0.6669, 0.5327], ["Ga", 0.8337, 0.0012, 0.5323], ["Ga", 0.6671, 0.1664, 0.5349], ["Ga", 0.8329, 0.4964, 0.5335], ["Ga", 0.0028, 0.8344, 0.532], ["Ga", 0.0007, 0.3338, 0.5336], ["N", 0.0, 0.5, 0.5201], ["N", 0.1667, 0.8333, 0.5201], ["N", 0.0, 0.0, 0.5201], ["N", 0.1667, 0.3333, 0.5201], ["N", 0.3333, 0.6667, 0.5201], ["N", 0.3333, 0.1667, 0.5201], ["N", 0.5, 0.5, 0.5201], ["N", 0.6667, 0.8333, 0.5201], ["N", 0.5, 0.0, 0.5201], ["N", 0.6667, 0.3333, 0.5201], ["N", 0.8333, 0.6667, 0.5201], ["N", 0.8333, 0.1667, 0.5201], ["Ga", 0.0, 0.5, 0.4791], ["Ga", 0.1667, 0.8333, 0.4791], ["Ga", 0.0, 0.0, 0.4791], ["Ga", 0.1667, 0.3333, 0.4791], ["Ga", 0.3333, 0.6667, 0.4791], ["Ga", 0.3333, 0.1667, 0.4791], ["Ga", 0.5, 0.5, 0.4791], ["Ga", 0.6667, 0.8333, 0.4791], ["Ga", 0.5, 0.0, 0.4791], ["Ga", 0.6667, 0.3333, 0.4791], ["Ga", 0.8333, 0.6667, 0.4791], ["Ga", 0.8333, 0.1667, 0.4791], ["N", 0.1667, 0.6667, 0.4656], ["N", 0.3333, 1.0, 0.4656], ["N", 0.1667, 0.1667, 0.4656], ["N", 0.3333, 0.5, 0.4656], ["N", 0.5, 0.8333, 0.4656], ["N", 0.5, 0.3333, 0.4656], ["N", 0.6667, 0.6667, 0.4656], ["N", 0.8333, 1.0, 0.4656], ["N", 0.6667, 0.1667, 0.4656], ["N", 0.8333, 0.5, 0.4656], ["N", 0.0, 0.8333, 0.4656], ["N", 1.0, 0.3333, 0.4656], ["Ga", 0.1667, 0.6667, 0.4246], ["Ga", 0.3333, 1.0, 0.4246], ["Ga", 0.1667, 0.1667, 0.4246], ["Ga", 0.3333, 0.5, 0.4246], ["Ga", 0.5, 0.8333, 0.4246], ["Ga", 0.5, 0.3333, 0.4246], ["Ga", 0.6667, 0.6667, 0.4246], ["Ga", 0.8333, 1.0, 0.4246], ["Ga", 0.6667, 0.1667, 0.4246], ["Ga", 0.8333, 0.5, 0.4246], ["Ga", 0.0, 0.8333, 0.4246], ["Ga", 1.0, 0.3333, 0.4246], ["N", 0.0, 0.5, 0.4112], ["N", 0.1667, 0.8333, 0.4112], ["N", 0.0, 0.0, 0.4112], ["N", 0.1667, 0.3333, 0.4112], ["N", 0.3333, 0.6667, 0.4112], ["N", 0.3333, 0.1667, 0.4112], ["N", 0.5, 0.5, 0.4112], ["N", 0.6667, 0.8333, 0.4112], ["N", 0.5, 0.0, 0.4112], ["N", 0.6667, 0.3333, 0.4112], ["N", 0.8333, 0.6667, 0.4112], ["N", 0.8333, 0.1667, 0.4112], ["Ga", 0.0, 0.5, 0.3702], ["Ga", 0.1667, 0.8333, 0.3702], ["Ga", 0.0, 0.0, 0.3702], ["Ga", 0.1667, 0.3333, 0.3702], ["Ga", 0.3333, 0.6667, 0.3702], ["Ga", 0.3333, 0.1667, 0.3702], ["Ga", 0.5, 0.5, 0.3702], ["Ga", 0.6667, 0.8333, 0.3702], ["Ga", 0.5, 0.0, 0.3702], ["Ga", 0.6667, 0.3333, 0.3702], ["Ga", 0.8333, 0.6667, 0.3702], ["Ga", 0.8333, 0.1667, 0.3702], ["N", 0.1667, 0.6667, 0.3568], ["N", 0.3333, 1.0, 0.3568], ["N", 0.1667, 0.1667, 0.3568], ["N", 0.3333, 0.5, 0.3568], ["N", 0.5, 0.8333, 0.3568], ["N", 0.5, 0.3333, 0.3568], ["N", 0.6667, 0.6667, 0.3568], ["N", 0.8333, 1.0, 0.3568], ["N", 0.6667, 0.1667, 0.3568], ["N", 0.8333, 0.5, 0.3568], ["N", 0.0, 0.8333, 0.3568], ["N", 1.0, 0.3333, 0.3568], ["H", 0.3333, 1.0, 0.3354], ["H", 0.1667, 0.1667, 0.3354], ["H", 0.3333, 0.5, 0.3354], ["H", 0.5, 0.8333, 0.3354], ["H", 0.6667, 0.6667, 0.3354], ["H", 0.6667, 0.1667, 0.3354], ["H", 0.8333, 0.5, 0.3354], ["H", 0.0, 0.8333, 0.3354], ["H", 1.0, 0.3333, 0.3354], ["Ga", 0.0002, 0.5017, 0.0072], ["Ga", 0.1696, 0.8381, 0.0007], ["Ga", 0.9956, 0.9977, 1.0], ["Ga", 0.1683, 0.3377, 0.9966], ["Ga", 0.3366, 0.6657, 0.0008], ["Ga", 0.3341, 0.1676, 0.0012], ["Ga", 0.5003, 0.5022, 0.0008], ["Ga", 0.6703, 0.8355, 0.001], ["Ga", 0.4988, 0.995, 0.9972], ["Ga", 0.654, 0.3245, 0.0003], ["Ga", 0.8308, 0.6554, 0.9995], ["Ga", 0.8319, 0.1763, 0.0002], ["N", 0.1683, 0.6692, 0.0136], ["N", 0.3363, 0.0015, 0.0138], ["N", 0.1633, 0.1674, 0.012], ["N", 0.3304, 0.4968, 0.0136], ["N", 0.5017, 0.833, 0.0137], ["N", 0.4966, 0.3351, 0.0147], ["N", 0.6715, 0.6678, 0.0136], ["N", 0.8353, 0.0077, 0.0132], ["N", 0.6604, 0.1624, 0.0135], ["N", 0.8274, 0.4898, 0.0146], ["N", 0.9967, 0.8303, 0.0127], ["N", 0.005, 0.3366, 0.0136], ["Ga", 0.1688, 0.6688, 0.0552], ["Ga", 0.3351, 0.0009, 0.0542], ["Ga", 0.1662, 0.1673, 0.0536], ["Ga", 0.3325, 0.4987, 0.0542], ["Ga", 0.5007, 0.8345, 0.0542], ["Ga", 0.4995, 0.3337, 0.0548], ["Ga", 0.6673, 0.6669, 0.0543], ["Ga", 0.8336, 0.0011, 0.0542], ["Ga", 0.6648, 0.1653, 0.0541], ["Ga", 0.8306, 0.4986, 0.0554], ["Ga", 0.9992, 0.833, 0.054], ["Ga", 0.0013, 0.3319, 0.0549], ["N", 0.0, 0.5, 0.0678], ["N", 0.1667, 0.8333, 0.0678], ["N", 0.0, 0.0, 0.0678], ["N", 0.1667, 0.3333, 0.0678], ["N", 0.3333, 0.6667, 0.0678], ["N", 0.3333, 0.1667, 0.0678], ["N", 0.5, 0.5, 0.0678], ["N", 0.6667, 0.8333, 0.0678], ["N", 0.5, 0.0, 0.0678], ["N", 0.6667, 0.3333, 0.0678], ["N", 0.8333, 0.6667, 0.0678], ["N", 0.8333, 0.1667, 0.0678], ["Ga", 0.0, 0.5, 0.1088], ["Ga", 0.1667, 0.8333, 0.1088], ["Ga", 0.0, 0.0, 0.1088], ["Ga", 0.1667, 0.3333, 0.1088], ["Ga", 0.3333, 0.6667, 0.1088], ["Ga", 0.3333, 0.1667, 0.1088], ["Ga", 0.5, 0.5, 0.1088], ["Ga", 0.6667, 0.8333, 0.1088], ["Ga", 0.5, 0.0, 0.1088], ["Ga", 0.6667, 0.3333, 0.1088], ["Ga", 0.8333, 0.6667, 0.1088], ["Ga", 0.8333, 0.1667, 0.1088], ["N", 0.1667, 0.6667, 0.1223], ["N", 0.3333, 1.0, 0.1223], ["N", 0.1667, 0.1667, 0.1223], ["N", 0.3333, 0.5, 0.1223], ["N", 0.5, 0.8333, 0.1223], ["N", 0.5, 0.3333, 0.1223], ["N", 0.6667, 0.6667, 0.1223], ["N", 0.8333, 1.0, 0.1223], ["N", 0.6667, 0.1667, 0.1223], ["N", 0.8333, 0.5, 0.1223], ["N", 0.0, 0.8333, 0.1223], ["N", 1.0, 0.3333, 0.1223], ["Ga", 0.1667, 0.6667, 0.1633], ["Ga", 0.3333, 1.0, 0.1633], ["Ga", 0.1667, 0.1667, 0.1633], ["Ga", 0.3333, 0.5, 0.1633], ["Ga", 0.5, 0.8333, 0.1633], ["Ga", 0.5, 0.3333, 0.1633], ["Ga", 0.6667, 0.6667, 0.1633], ["Ga", 0.8333, 1.0, 0.1633], ["Ga", 0.6667, 0.1667, 0.1633], ["Ga", 0.8333, 0.5, 0.1633], ["Ga", 0.0, 0.8333, 0.1633], ["Ga", 1.0, 0.3333, 0.1633], ["N", 0.0, 0.5, 0.1767], ["N", 0.1667, 0.8333, 0.1767], ["N", 0.0, 0.0, 0.1767], ["N", 0.1667, 0.3333, 0.1767], ["N", 0.3333, 0.6667, 0.1767], ["N", 0.3333, 0.1667, 0.1767], ["N", 0.5, 0.5, 0.1767], ["N", 0.6667, 0.8333, 0.1767], ["N", 0.5, 0.0, 0.1767], ["N", 0.6667, 0.3333, 0.1767], ["N", 0.8333, 0.6667, 0.1767], ["N", 0.8333, 0.1667, 0.1767], ["Ga", 0.0, 0.5, 0.2177], ["Ga", 0.1667, 0.8333, 0.2177], ["Ga", 0.0, 0.0, 0.2177], ["Ga", 0.1667, 0.3333, 0.2177], ["Ga", 0.3333, 0.6667, 0.2177], ["Ga", 0.3333, 0.1667, 0.2177], ["Ga", 0.5, 0.5, 0.2177], ["Ga", 0.6667, 0.8333, 0.2177], ["Ga", 0.5, 0.0, 0.2177], ["Ga", 0.6667, 0.3333, 0.2177], ["Ga", 0.8333, 0.6667, 0.2177], ["Ga", 0.8333, 0.1667, 0.2177], ["N", 0.1667, 0.6667, 0.2311], ["N", 0.3333, 1.0, 0.2311], ["N", 0.1667, 0.1667, 0.2311], ["N", 0.3333, 0.5, 0.2311], ["N", 0.5, 0.8333, 0.2311], ["N", 0.5, 0.3333, 0.2311], ["N", 0.6667, 0.6667, 0.2311], ["N", 0.8333, 1.0, 0.2311], ["N", 0.6667, 0.1667, 0.2311], ["N", 0.8333, 0.5, 0.2311], ["N", 0.0, 0.8333, 0.2311], ["N", 1.0, 0.3333, 0.2311], ["H", 0.3333, 1.0, 0.2525], ["H", 0.1667, 0.1667, 0.2525], ["H", 0.3333, 0.5, 0.2525], ["H", 0.5, 0.8333, 0.2525], ["H", 0.6667, 0.6667, 0.2525], ["H", 0.6667, 0.1667, 0.2525], ["H", 0.8333, 0.5, 0.2525], ["H", 0.0, 0.8333, 0.2525], ["H", 1.0, 0.3333, 0.2525], ["O", 0.3413, 0.662, 0.963], ["O", 0.7319, 0.9672, 0.7913], ["Tm", 0.0904, 0.3987, 0.833], ["Tm", 0.7478, 0.756, 0.6447], ["O", 0.3306, 0.207, 0.9106], ["O", 0.3961, 0.7666, 0.8522], ["Tm", 0.7592, 0.1485, 0.8136], ["Tm", 0.2557, 0.731, 0.7085], ["Tm", 0.0623, 0.3649, 0.9142], ["Tm", 0.8199, 0.2843, 0.6501], ["Tm", 0.16, 0.1611, 0.9391], ["O", 0.4907, 0.0849, 0.8952], ["Tm", 0.558, 0.9237, 0.7663], ["O", 0.3125, 0.1664, 0.6304], ["O", 0.8387, 0.2184, 0.9628], ["O", 0.5073, 0.5216, 0.9631], ["O", 0.627, 0.3207, 0.9625], ["O", 0.4853, 0.9789, 0.959], ["O", 0.3343, 0.1728, 0.9627], ["O", 0.1575, 0.3299, 0.9569], ["O", 0.8638, 0.7431, 0.9035], ["Tm", 0.8092, 0.04, 0.9396], ["O", 0.9696, 0.1729, 0.8338], ["O", 0.1064, 0.5977, 0.818], ["Tm", 0.0579, 0.1379, 0.6408], ["Tm", 0.8883, 0.3435, 0.7391], ["Tm", 0.9006, 0.0377, 0.7619], ["O", 0.985, 0.9869, 0.9599], ["O", 0.716, 0.0553, 0.7344], ["O", 0.1058, 0.5408, 0.7372], ["O", 0.4675, 0.1798, 0.6796], ["O", 0.1959, 0.3495, 0.6255], ["O", 0.1788, 0.8462, 0.9624], ["Tm", 0.4814, 0.4067, 0.822], ["Tm", 0.2293, 0.7162, 0.9352], ["Tm", 0.1542, 0.3855, 0.7047], ["O", 0.1057, 0.7811, 0.6928], ["O", 0.9751, 0.476, 0.6276], ["O", 0.1715, 0.441, 0.8755], ["Tm", 0.8601, 0.062, 0.699], ["Tm", 0.3618, 0.1518, 0.8691], ["Tm", 0.593, 0.1215, 0.7032], ["O", 0.9087, 0.9334, 0.7284], ["O", 0.6893, 0.851, 0.9628], ["O", 0.5259, 0.5244, 0.627], ["O", 0.6879, 0.0739, 0.8567], ["O", 0.6767, 0.4616, 0.8025], ["O", 0.5444, 0.5818, 0.8494], ["Tm", 0.7073, 0.2702, 0.8753], ["Tm", 0.2673, 0.5873, 0.7664], ["O", 0.1595, 0.8285, 0.6281], ["O", 0.6666, 0.8644, 0.6217], ["Tm", 0.602, 0.2851, 0.7748], ["O", 0.6675, 0.2837, 0.7344], ["O", 0.4122, 0.9125, 0.6864], ["O", 0.5145, 0.5498, 0.9067], ["O", 0.8855, 0.3201, 0.6943], ["Tm", 0.5231, 0.92, 0.8823], ["Tm", 0.5221, 0.6949, 0.9387], ["O", 0.6957, 0.9252, 0.9039], ["Tm", 0.2347, 0.282, 0.7673], ["O", 0.5504, 0.71, 0.6713], ["O", 0.8645, 0.3494, 0.8428], ["O", 0.8543, 0.6505, 0.6603], ["Tm", 0.346, 0.5363, 0.648], ["Tm", 0.6934, 0.5737, 0.8782], ["Tm", 0.0272, 0.8091, 0.8722], ["O", 0.3751, 0.4221, 0.6821], ["O", 0.2169, 0.9521, 0.8444], ["O", 0.0438, 0.5296, 0.9332], ["O", 0.6609, 0.3265, 0.6303], ["Tm", 0.1045, 0.0779, 0.8266], ["Tm", 0.4893, 0.34, 0.6535], ["Tm", 0.5375, 0.8812, 0.652], ["O", 0.3574, 0.7058, 0.6259], ["O", 0.9601, 0.9428, 0.8578], ["O", 0.8927, 0.1756, 0.625], ["Tm", 0.5104, 0.3812, 0.9337], ["O", 0.4739, 0.0061, 0.6271], ["O", 0.3139, 0.452, 0.7384], ["O", 0.171, 0.8685, 0.9106], ["O", 0.2819, 0.2514, 0.8435], ["O", 0.5653, 0.0909, 0.7921], ["O", 0.2338, 0.423, 0.7983], ["O", 0.0596, 0.2002, 0.6815], ["O", 0.3547, 0.7902, 0.7855], ["Tm", 0.8182, 0.4004, 0.9404], ["O", 0.0836, 0.0801, 0.7837], ["O", 0.7002, 0.0738, 0.6719], ["O", 0.9553, 0.9349, 0.6218], ["O", 0.846, 0.2716, 0.9074], ["O", 0.8582, 0.6161, 0.9631], ["Tm", 0.8756, 0.5084, 0.8166], ["O", 0.392, 0.7286, 0.9083], ["Tm", 0.3668, 0.0367, 0.9346], ["Tm", 0.9773, 0.7994, 0.9404], ["Tm", 0.2764, 0.802, 0.8232], ["O", 0.8638, 0.9067, 0.6744], ["O", 0.0185, 0.2403, 0.7412], ["Tm", 0.3215, 0.9962, 0.6549], ["Tm", 0.8683, 0.0541, 0.8726], ["O", 0.5583, 0.3221, 0.856], ["O", 0.4297, 0.7361, 0.736], ["O", 0.838, 0.3343, 0.7854], ["O", 0.2119, 0.5735, 0.6794], ["O", 0.9969, 0.1386, 0.9108], ["O", 0.6914, 0.4165, 0.9079], ["Tm", 0.5059, 0.6006, 0.711], ["Tm", 0.8958, 0.7701, 0.7023], ["O", 0.8767, 0.6218, 0.8535], ["Tm", 0.0425, 0.6549, 0.6542], ["Tm", 0.3908, 0.5893, 0.8739], ["O", 0.698, 0.6248, 0.7168], ["O", 0.4083, 0.2815, 0.7835]]}, "definitions": "The barrier for holes is the channel's valence edge less the insulator's, and that for electrons is the insulator's conduction edge less the channel's. By our own rule, the glass's valence edge passes over one filled level for every 20 anions, which in oxides usually puts it 0.2 to 0.7 eV under the highest, and with nitrogen can put it further. Its conduction edge passes over up to as many empty levels that are spread over fewer than ten atoms.", "run_times": ["r²SCAN and HSE06 on the channel's crystal in our DFT code (4 atoms): 11 s on 16 vCPUs (Intel Xeon).", "melt, quench and vibrations of the glass with PET-MAD, 6 runs (100 atoms): 1,040 to 2,305 s each on 4 vCPUs (AMD EPYC, Intel Xeon).", "r²SCAN relaxation of the glass in our DFT code, 6 runs (100 atoms): 101 to 878 s each on 16 vCPUs (AMD EPYC, Intel Xeon).", "levels of the glass in our DFT code, once with HSE06 and twice with dielectric-dependent PBE0, 6 runs (100 atoms): 205 to 472 s each on 16 vCPUs (AMD EPYC, Intel Xeon).", "melt and quench of the insulator on the channel with PET-MAD, 10 runs (282 atoms): 677 to 1,463 s each on 16 vCPUs (AMD EPYC, Intel Xeon).", "r²SCAN relaxation of the stack in our DFT code, 10 runs (372 atoms): 335 to 984 s each on 16 vCPUs (AMD EPYC, Intel Xeon)."]}